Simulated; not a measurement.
{"formula": "CaLaPtZn", "space_group": "Amm2", "property": "phonon-limited electrical resistivity", "method": {"name": "An attempt at harmonic phonons and their coupling to the electrons by linear response in r²SCAN, without spin–orbit coupling, and then at the Boltzmann equation, whose result our own script scales to the converged plasma energy", "program": "dft"}, "notes": ["The DFT code relaxed the crystal again in r²SCAN, where its volume is the same. Linear response gave its harmonic phonons and their coupling to the electrons, on a mesh that stands for a supercell 12 Å wide. The electrons' smearing of 0.4 eV, with which the phonons were calculated, can hide a weak charge-density wave. For the sums over the Fermi surface, the phonons and their coupling were interpolated onto a much denser mesh.", "Spin–orbit coupling is left out, which may matter with Pt."], "caution": "Some of these results are doubtful; see the notes after them.", "structure": {"cell": {"a": 4.216, "b": 4.14, "c": 11.612}, "sites": [["Ca", "2a", 0, 0, 0], ["La", "2b", 0.5, 0, 0.2808], ["Pt", "2a", 0, 0, 0.7212], ["Zn", "2b", 0.5, 0, 0.5735]], "relaxed_in": "r²SCAN", "starting_structure": "a calculated one from the Alexandria database"}, "values": {"resistivity_300K_microohm_cm": null}, "ground_state": {"method": "r²SCAN", "program": "dft", "energy_above_hull_meV_per_atom": 16, "magnetic_order": "none"}, "notes_on_the_results": {"notes": ["No value is given. Its Fermi surface has features that are too fine for the mesh. There were 3 runs, in which the phonons' mesh, the k-points and the Fermi surface's mesh stood for supercells of the following widths. At 12, 35 and 93 Å, the Fermi surface wasn't well resolved, and λ was 0.56. At 12, 35 and 139 Å, the same happened. At 12, 35 and 186 Å, the same happened. No larger mesh was tried, by our limits on a calculation's memory and time.", "The run's numbers follow all the same. They may be far off.", "By the Boltzmann equation, phonons give a perfect crystal 48.4 μΩ cm at 300 K, as the inverse of its mean conductivity. It is 43.4 along a, 50.8 along b and 51.8 along c.", "Carriers, in r²SCAN: a plasma energy of 3.10 eV, 0.55 states per eV per atom at the Fermi level, and a root mean square speed of 0.41 × 10⁶ m/s. The plasma energy is a root mean square over directions. It is 3.27 along a, 2.95 along b and 3.06 along c.", "Scattering: λ = 0.56, and λ_tr = 0.50 with each collision counted by how much it turns the current. Half of λ_tr comes from phonons under 8.3 meV. The lifetime, by Drude's formula, is 10.5 fs.", "In μΩ cm, the resistivity is 1207 λ_tr over the square of the plasma energy in eV, times 0.99 for how fully 300 K excites the phonons, and times 0.79 for the rest: the current favours the states that scatter least, and the bands change within kT of the Fermi level. With only the temperature and the phonons' excitation changed, as in Ziman's formula, it rises by 0.343% per K at 300 K, and falls to 10.4 μΩ cm at 77 K, where that formula errs high. Half of the resistivity at 77 K comes from phonons under 7.4 meV.", "The mean free path, weighted by the current, is 5.65 nm. A square wire 8 nm wide along a, the best of three directions at right angles, would have 69.4 μΩ cm, if its walls scatter every electron diffusely. Wires in other directions may differ: in our two tests on cubic metals, they gave up to 7% more in NiAl, and about twice as much in ReO₃.", "By Drude's formula, the resistivity is scaled from the plasma energy on the Fermi surface's mesh to the converged one. The mean free path isn't scaled, and its change with the mesh isn't given. With an eighth of the points on the mesh for the Fermi surface, the resistivity comes out within 1%, and the wire's differs by under 1%. The density of states on the mesh for the Fermi surface is 10% above the converged one, so λ is probably about as much too high. The figure that is given for the states at the Fermi level is the converged one, and not the mesh's. These numbers are from the run at 12, 35 and 186 Å. The phonons were calculated directly at none of the wavevectors that would double the primitive cell, so an instability there could be missed."], "on_the_method": {"known_error": "In our tests it gave 0.35 to 1.6 times the measured resistivities of 37 compounds, and typically 0.85 times. Those runs had passed the checks that this one failed."}}, "run_times": {"this_property": ["r²SCAN single point (4 atoms, 120 k-points): 8 s on 4 vCPUs (Intel Xeon).", "r²SCAN relaxation (4 atoms, 420 k-points, 4 steps): 21 s on 4 vCPUs (Intel Xeon).", "r²SCAN relaxation (4 atoms, 2,112 k-points, 4 steps): 22 s on 16 vCPUs (Intel Xeon).", "r²SCAN DFPT electron–phonon coupling with its ground state, Boltzmann resistivity and Eliashberg equations (4 atoms, 405 k-points, 15-point q-mesh, 7,680-point fine k- and q-mesh): 62 min on 16 vCPUs (Intel Xeon).", "r²SCAN DFPT electron–phonon coupling with its ground state, Boltzmann resistivity and Eliashberg equations, 2 runs (4 atoms, 405 k-points, 15-point q-mesh): 49 min (25,920-point fine k- and q-mesh) and 61 min (61,440-point fine k- and q-mesh) on 60 vCPUs (Intel Xeon).", "Together these used 127 vCPU-hours."]}}